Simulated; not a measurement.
{"formula": "Sr3Au3Zn8", "space_group": "Immm", "property": "orbital make-up of the electronic states", "method": {"name": "r²SCAN, with Löwdin's projections of the states", "program": "our DFT code", "known_error": "In our tests on 61 crystals, our DFT code and VASP agreed within 0.05 eV on a centre and 1 point on a share nine times in ten, but another choice of orbitals often changes a share by 10 to 60% of itself, and typically moves a centre by 0.1 eV, or by 0.3 for an early metal's d and 0.7 for a metal's p."}, "notes": ["Our DFT code projects the states on free atoms' orbitals, made orthogonal by Löwdin's method, and our own script averages over energy, so counts and shares are approximate.", "A shell's centre is the mean energy of the middle 80% of its filled states, over all its element's atoms, and its marks are the means around their 10% and 90% points. Its count includes its share of the bonds, so a formally empty shell has one too.", "In our tests against measurement (in arXiv:1505.05245 and arXiv:2007.11150), r²SCAN put the d states of Zn and Cd 1.6 to 3.2 eV too high.", "Energies are from the Fermi level, and states are counted down to −12 eV, or −17 for Zn 3d. A shell may have gaps between its marks, so its centre is a mean and needn't be a level. Weight in a distant band can pull a mark far out, and the centre too.", "Densities of states are of both spins, and are converged to about 5%, except beside narrow peaks and in dips. Those at the Fermi level are averaged over about 0.1 eV, so beside a steep edge they take in its tail.", "The empty d shell of Sr is projected on for the shares, and not for the counts.", "The d shell of Sr is wide enough to take in part of the neighbours' states, so its weight at the Fermi level can be too high.", "These states are calculated without spin–orbit coupling, which would split Au 5d."], "caution": "Some of these results are doubtful; see the notes after them.", "structure": {"cell": {"a": 4.488, "b": 9.782, "c": 13.053}, "sites": [["Sr", "2a", 0, 0, 0], ["Sr", "4i", 0, 0, 0.3216], ["Au", "2d", 0.5, 0, 0.5], ["Au", "4h", 0, 0.2468, 0.5], ["Zn", "8l", 0, 0.2794, 0.1219], ["Zn", "8l", 0, 0.352, 0.3164]], "relaxed_in": "r²SCAN", "starting_structure": "a calculated one from the Alexandria database"}, "values": {"filled_shells": {"Au 5d": {"electrons_per_atom": 9.8, "centre_eV": -4.85, "lower_mark_eV": -6.2, "upper_mark_eV": -3.9}, "Zn 3d": {"electrons_per_atom": 10.0, "centre_eV": -7.5, "lower_mark_eV": -7.9, "upper_mark_eV": -7.0}}, "states_at_the_fermi_level_per_eV_per_atom": 0.42, "mean_states_per_eV_per_atom_in_ranges_from_the_fermi_level": {"−1.5 to 0 eV": 0.34, "−0.3 to 0 eV": 0.41, "0 to 0.3 eV": 0.42, "0 to 1.5 eV": 0.4}, "shares_at_the_fermi_level_percent": {"Sr 4d": 35, "Au 5d": 3, "Zn 3d": 1, "the rest": 61}, "states_at_the_fermi_level_per_eV_per_atom_of_its_element": {"Sr 4d": 0.7, "Au 5d": 0.051, "Zn 3d": 0.006}}, "ground_state": {"method": "r²SCAN", "program": "our DFT code", "energy_above_hull_meV_per_atom": 79, "magnetic_order": "none"}, "notes_on_the_results": {"notes": ["Within 1.5 eV of the Fermi level the density of states, per eV and atom and averaged over about 0.1 eV, is highest (0.47) at +0.35 eV. Within 1.5 eV of the Fermi level it is lowest (0.23) at −1.40 eV.", "The rest of the states lies in shells that aren't named, such as most elements' outer s, or in no orbital, as between the atoms. At the Fermi level it is so large that the named shells are a poor description. Most metals' empty p shells aren't projected on, so their neighbours' counts and shares take in part of that weight."]}, "run_times": {"this_property": ["Our DFT code, r²SCAN single point with density of states, 2 runs (14 atoms, 9×9×9 k-mesh, 16×16×16 k-mesh for the density of states): 3.2 to 3.6 min each on 16 vCPUs (Intel Xeon).", "Of these, the runs added for the analysis of the shells (methods run: r²SCAN) used 52 vCPU-minutes.", "Of these, the runs added for the analysis of the Fermi level (methods run: r²SCAN) used 58 vCPU-minutes.", "A calculation may also rest on runs that weren't added for it."]}}